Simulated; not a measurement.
{"formula": "LaNiSb", "space_group": "I4_1md", "property": "Mössbauer parameters", "of": {"nucleus": "121Sb"}, "method": {"name": "r²SCAN", "program": "dft", "known_error": "In our tests its isomer shifts missed 16 measured ones by 0.5 mm/s on average, and its quadrupole couplings missed 83 measured ones of various elements, three of them Sb's, by 10% in the median."}, "notes": ["The parameters are for atoms at rest. Velocities are for the γ ray of 37.13 keV. The coupling is eQVzz, for the ground level's tabulated quadrupole moment Q of −543 mb (Stone, IAEA, INDC(NDS)-0833, 2021).", "The isomer shift is against InSb, from the density at the nucleus by a straight line that is fitted to the measured shifts of 16 sites. In our tests that line put InSb itself at +0.47 mm/s, and not at zero. How well it ranks similar crystals hasn't been tested.", "Spin–orbit coupling is left out, which can move the gradients at and beside Sb. In our tests it moved some heavy elements' by next to nothing, and Bi's in Bi₂Se₃ by over half."], "caution": "The crystal's structure or ground state is in some doubt; see the notes after the results.", "structure": {"cell": {"a": 4.339, "c": 15.223}, "sites": [["La", "4a", 0, 0, 0], ["Ni", "4a", 0, 0, 0.4164], ["Sb", "4a", 0, 0, 0.5832]], "relaxed_in": "r²SCAN", "starting_structure": "a calculated one from the Alexandria database"}, "values": {"sites": {"Sb": {"isomer_shift_mm_per_s": 2.17, "quadrupole_coupling_mm_per_s": 0.9, "Vzz_1e21_V_per_m2": -2.04, "asymmetry": 0.47, "Vzz_axis": "at right angles to c"}}}, "ground_state": {"method": "r²SCAN", "program": "dft", "energy_above_hull_meV_per_atom": 70, "magnetic_order": "none"}, "notes_on_the_results": {"notes": ["By Löwdin's projections, Sb's valence shell holds 1.51 s and 3.87 p electrons, of which the p orbital along the axis of Vzz holds 1.31 electrons, and the two across it 1.28 each on average. These counts move charge from anions to cations, so they compare only between sites with like neighbours, and to about 0.03 electron. In our tests an imbalance of under 0.2 electron followed the gradient poorly. In a few test crystals an s electron was worth about −19 mm/s of shift, and a p electron +1.", "The remaining notes are on the crystal's structure and ground state.", "Another structure of this formula, one from the Materials Project in space group P6_3/mmc, lies 15 meV per atom below the crystal."]}, "run_times": {"this_property": ["r²SCAN single point with electric field gradients (6 atoms, 3,087 k-points): 23 s on 16 vCPUs (Intel Xeon).", "r²SCAN single point with electric field gradients (6 atoms, 1,728 k-points): 45 s on 4 vCPUs (Intel Xeon).", "r²SCAN single point (6 atoms, 800 k-points): 43 s on 4 vCPUs (Intel Xeon).", "Together these used 12 vCPU-minutes."]}}